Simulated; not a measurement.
{"formula": "Cs2TeBr6", "space_group": "Fm-3m", "property": "surface energy and band edges", "of": {"face": "(1 1 0)", "termination": "half a plane of Br, with Cs2TeBr2 at 1.92 Å beneath it as cut"}, "method": {"name": "r²SCAN+rVV10 on a slab, with HSE06 for the band edges that are marked so", "program": "dft", "known_error": "In our tests on ten faces, ionisation energies were on average 0.4 eV off in HSE06 and 0.8 in r²SCAN, and up to 1.1 and 1.7 too low (MgO), and seven faces' affinities 0.3 and 0.4 eV off on average, and up to 0.9 and 1.2; the surface energy is untested."}, "notes": ["The cut leaves half of one plane on each side, and a face that ends in a whole plane can have very different values.", "The cut breaks 14.4 Cs–Br (3.84 Å) bonds per nm², for the two new faces together.", "The slab is bare and stoichiometric. A learned potential (PET-OMat) chose its cut and starting positions, from which r²SCAN+rVV10 relaxed it, with its middle held. A reconstruction may have been missed.", "The values leave out spin–orbit coupling.", "The remaining notes are on the crystal's structure and ground state.", "The gap of a halide in r²SCAN+rVV10 is typically 25 to 35% too narrow, by our tests."], "values": {"surface_energy_J_per_m2": 0.19, "ionisation_energy_eV": 6.47, "electron_affinity_eV": 4.38, "ionisation_energy_hse06_eV": 6.71, "electron_affinity_hse06_eV": 4.2, "gap_at_face_eV": 2.1, "tensile_surface_stress_averaged_over_directions_N_per_m": 0.0, "outer_atoms_move_out_from_slab_middle_A": {"Br": -0.03}}, "structure": {"cell": {"a": 10.866}, "sites": [["Cs", "8c", 0.25, 0.25, 0.25], ["Te", "4a", 0, 0, 0], ["Br", "24e", 0.2499, 0, 0]], "relaxed_in": "r²SCAN+rVV10", "starting_structure": "a measured one from the Crystallography Open Database", "slab": {"atoms": 45, "thickness_A": 19.2, "surface_cell": {"a": 7.68, "b": 10.87, "gamma": 90.0}}}, "ground_state": {"method": "r²SCAN+rVV10", "program": "dft", "energy_above_hull_meV_per_atom": 0, "magnetic_order": "none"}, "run_times": {"this_property": ["The learned potential PET-OMat, first guess at the structure, which DFT may not use (9 atoms): 10 s on 4 vCPUs (AMD EPYC).", "The learned potential PET-OMat, screening and relaxations of candidate slabs, 3 runs (at most 128 atoms): from 45 s (1 face) to 5.2 min (7 faces) on 16 vCPUs, summing to 6.9 min.", "r²SCAN+rVV10 relaxation in a fixed cell, 6 runs (cell with vacuum): from 13 s (18 atoms, 9 k-points, 5 steps) to 46 s (72 atoms, 3 k-points, 5 steps) on 16 vCPUs, summing to 2.8 min.", "r²SCAN+rVV10 single point, 8 runs: from 8 s (9 atoms, 36 k-points) to 41 s (27 atoms, 6 k-points, cell with vacuum) on 4 vCPUs (Intel Xeon), summing to 3.0 min.", "r²SCAN+rVV10 single point, 4 runs (cell with vacuum): from 15 s (45 atoms, 2 k-points) to 50 s (72 atoms, 9 k-points) on 16 vCPUs (AMD EPYC), summing to 1.9 min.", "r²SCAN+rVV10 single point with band energies, 3 runs (cell with vacuum): from 14 s (27 atoms, 9 k-points, bands at 7 k-points) to 95 s (72 atoms, 9 k-points, bands at 15 k-points) on 16 vCPUs (AMD EPYC), summing to 2.4 min.", "r²SCAN+rVV10 single point with band energies (9 atoms, 3×3×3 k-mesh, bands at 1 k-point): 5 s on 4 vCPUs (Intel Xeon).", "HSE06 single point with band energies (9 atoms, 3×3×3 k-mesh, bands at 2 k-points): 13 s on 16 vCPUs (AMD EPYC).", "HSE06 single point, 3 runs (cell with vacuum): from 19 s (18 atoms, 4 k-points) to 1.7 min (45 atoms, 2 k-points) on 16 vCPUs (AMD EPYC), summing to 2.9 min.", "Together these used 4.8 vCPU-hours.", "These runs were for 3 cuts of its faces together."]}}